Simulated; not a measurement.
{"material": "amorphous Si₁O₀.₈N₀.₈ on GaN", "family": "amorphous insulators on GaN and silicon carbide", "design": {"channel": "GaN", "host": "Si", "guest": "Si", "share": 0.3, "nitrogen": 0.5}, "what": "one cell of amorphous Si₁O₀.₈N₀.₈", "formula": "N38O39Si48", "method": "Quenched from the melt with the learned potential PET-MAD, which also gave the vibrations, and relaxed with its cell in r²SCAN (our DFT code). The gap with vibrations is from one snapshot, so its difference from the gap at rest is noisy. A gap is at Γ. It passes over one filled level for every 20 anions, and up to as many empty ones that are spread over fewer than ten atoms. The optical permittivity is from r²SCAN in VASP.", "check_against_measurements": {"summary": "Barriers for holes were compared with 18 photoemission values from three groups, mostly of simple oxides on GaN. A change of insulator within one group's values was 0.63 eV off, against 1.03 eV for predicting no change, but among the metal oxides alone it was hardly better than predicting no change. Barriers for electrons failed the same check (1.6 eV off, no better than no change), and oxynitrides, the interface's own dipole and the other properties are unchecked.", "properties": {"barrier for holes": {"bar": "missed, with an error in a change of 0.63 eV, where 0.5 was allowed and predicting no change gives 1.03", "least_change_taken_as_resolved": "0.65 eV"}}, "failed": {"barrier for electrons": "an error in a change of 1.63 eV, against a bar of 0.50 and 1.60 for predicting no change"}}, "known_limit": "Against 12 measured cases on GaN and SiC, ten of this method's conduction edges were within about 0.8 eV, as often high as low. MgO's was about 3 eV too low, and that of an oxide of Al and Ti 1.5 eV too high. So a change in the barrier for electrons between insulators was no better than predicting none.", "caveats": ["By our own rule, a cell is partly crystallised if its cations' strongest Bragg peak is over half a perfect crystal's. Glassy ones have 0.15 to 0.4 of it, and some lie between.", "The hybrid's gaps of these glasses can miss those of real films by about 2 eV either way. Silica's is 9.9 eV against a measured 8.9 (Afanas'ev and Stesmans, 2000), and MgO's barriers on GaN are 2.3 eV for holes and 0.1 for electrons, against a measured 1.2 and 2.8 (Supardan and colleagues, 2019)."], "quench_ps": 13.8, "partly_crystallised": false, "density_g_cm3": 2.484, "optical_permittivity_zz": 2.886, "gap_ev": {"r2scan": 4.011, "hse06": 4.945, "dielectric_dependent_pbe0": 6.593, "dielectric_dependent_pbe0_with_vibrations": 6.428}, "cations": {"Si": {"anions_around": 3.958, "median_bond_angstrom": 1.685}}, "largest_force_left_ev_angstrom": 0.062, "structure_from_learned_potential": {"lattice_angstrom": [[11.9, 0.0, 0.0], [0.0, 11.9, 0.0], [0.0, 0.0, 11.9]], "sites_fractional": [["Si", 0.4229, 0.1621, 0.209], ["N", 0.4489, 0.1681, 0.7201], ["O", 0.1371, 0.5528, 0.2986], ["N", 0.8399, 0.3822, 0.046], ["Si", 0.3396, 0.1031, 0.7865], ["Si", 0.3556, 0.5413, 0.0024], ["N", 0.3028, 0.5138, 0.1346], ["Si", 0.295, 0.3707, 0.5669], ["Si", 0.7669, 0.2246, 0.3318], ["Si", 0.9133, 0.1818, 0.7131], ["Si", 0.0945, 0.1045, 0.1303], ["N", 0.2026, 0.4765, 0.5295], ["N", 0.5122, 0.3402, 0.8648], ["O", 0.2015, 0.7035, 0.4418], ["O", 0.1387, 0.0888, 0.4477], ["Si", 0.195, 0.727, 0.9723], ["Si", 0.2805, 0.8121, 0.3943], ["N", 0.9955, 0.2109, 0.5985], ["Si", 0.5417, 0.9428, 0.1114], ["Si", 0.0972, 0.7362, 0.7294], ["N", 0.4053, 0.8887, 0.0872], ["Si", 0.9243, 0.283, 0.5007], ["N", 0.0386, 0.2997, 0.4195], ["N", 0.329, 0.1349, 0.3287], ["N", 0.8035, 0.0908, 0.9563], ["O", 0.8119, 0.2752, 0.6906], ["N", 0.398, 0.3539, 0.4729], ["Si", 0.4535, 0.4916, 0.4501], ["N", 0.5053, 0.5381, 0.9957], ["O", 0.9489, 0.8022, 0.0291], ["O", 0.1806, 0.8401, 0.7051], ["O", 0.7011, 0.1089, 0.3185], ["N", 0.2717, 0.2285, 0.8585], ["Si", 0.8228, 0.6789, 0.3507], ["N", 0.5165, 0.0565, 0.1998], ["O", 0.9938, 0.5267, 0.5895], ["O", 0.9355, 0.684, 0.4341], ["O", 0.1674, 0.6221, 0.693], ["N", 0.7866, 0.2715, 0.4733], ["Si", 0.5267, 0.2422, 0.9754], ["Si", 0.2928, 0.9604, 0.0199], ["O", 0.2235, 0.2517, 0.5678], ["N", 0.35, 0.5379, 0.3604], ["Si", 0.7402, 0.0051, 0.6746], ["Si", 0.8364, 0.4836, 0.9381], ["Si", 0.0151, 0.2616, 0.2849], ["O", 0.0145, 0.0029, 0.927], ["Si", 0.6836, 0.0373, 0.9188], ["Si", 0.9632, 0.6593, 0.5618], ["Si", 0.0426, 0.9113, 0.0237], ["O", 0.634, 0.8976, 0.2069], ["N", 0.4601, 0.5804, 0.5545], ["O", 0.3847, 0.794, 0.6359], ["O", 0.5845, 0.7691, 0.5478], ["O", 0.6808, 0.9775, 0.7934], ["O", 0.5898, 0.1408, 0.9209], ["Si", 0.4779, 0.3124, 0.7275], ["N", 0.8816, 0.6083, 0.9939], ["N", 0.2809, 0.7104, 0.22], ["Si", 0.615, 0.0035, 0.2953], ["Si", 0.2499, 0.0229, 0.3928], ["O", 0.4821, 0.2624, 0.2836], ["N", 0.3529, 0.3818, 0.6999], ["N", 0.1273, 0.4024, 0.7543], ["O", 0.4782, 0.1425, 0.486], ["Si", 0.8137, 0.7005, 0.0884], ["Si", 0.7206, 0.377, 0.1245], ["O", 0.9127, 0.446, 0.8317], ["Si", 0.2197, 0.5684, 0.4128], ["Si", 0.4566, 0.7195, 0.5404], ["N", 0.9746, 0.7474, 0.6623], ["N", 0.2728, 0.922, 0.4953], ["O", 0.1078, 0.1712, 0.2477], ["O", 0.6029, 0.9479, 0.4179], ["Si", 0.02, 0.358, 0.8422], ["N", 0.3523, 0.0405, 0.915], ["Si", 0.9358, 0.119, 0.943], ["N", 0.4831, 0.6687, 0.1749], ["Si", 0.534, 0.1585, 0.6074], ["Si", 0.6802, 0.4724, 0.3114], ["N", 0.5815, 0.3046, 0.6258], ["Si", 0.3755, 0.7525, 0.1142], ["Si", 0.262, 0.3688, 0.8116], ["O", 0.6173, 0.3372, 0.0371], ["O", 0.0382, 0.9795, 0.1422], ["Si", 0.5823, 0.4423, 0.9301], ["N", 0.414, 0.2184, 0.0652], ["Si", 0.2863, 0.8899, 0.6331], ["Si", 0.7109, 0.2509, 0.6028], ["O", 0.8663, 0.0559, 0.7009], ["Si", 0.671, 0.8493, 0.486], ["N", 0.0893, 0.7107, 0.8727], ["Si", 0.4153, 0.2314, 0.401], ["O", 0.0115, 0.3646, 0.1963], ["N", 0.7724, 0.5524, 0.3656], ["N", 0.3305, 0.6863, 0.9848], ["O", 0.2973, 0.4594, 0.9097], ["Si", 0.3761, 0.5931, 0.2363], ["O", 0.66, 0.5039, 0.1614], ["O", 0.2424, 0.9166, 0.301], ["Si", 0.5873, 0.6175, 0.0918], ["O", 0.8582, 0.7054, 0.2164], ["O", 0.0554, 0.383, 0.9737], ["O", 0.4088, 0.7656, 0.4141], ["N", 0.1111, 0.6461, 0.0684], ["Si", 0.9756, 0.3267, 0.0702], ["N", 0.2273, 0.0847, 0.077], ["O", 0.5574, 0.467, 0.3628], ["N", 0.6831, 0.7065, 0.0529], ["Si", 0.1207, 0.5054, 0.6458], ["O", 0.7483, 0.9043, 0.5853], ["O", 0.7505, 0.786, 0.3958], ["Si", 0.0033, 0.6768, 0.9808], ["O", 0.705, 0.4879, 0.8978], ["O", 0.612, 0.9496, 0.9972], ["N", 0.9758, 0.2179, 0.8344], ["N", 0.6683, 0.1123, 0.6099], ["Si", 0.1123, 0.2041, 0.51], ["O", 0.2992, 0.0125, 0.6957], ["Si", 0.1863, 0.6015, 0.1788], ["Si", 0.3055, 0.163, 0.9839], ["N", 0.9983, 0.1857, 0.0578], ["O", 0.8933, 0.1991, 0.2885], ["N", 0.7191, 0.3375, 0.2593], ["N", 0.183, 0.8668, 0.0064]]}, "structure_after_r2scan": {"lattice_angstrom": [[12.015, -0.047, 0.166], [-0.047, 11.73, 0.189], [0.166, 0.189, 11.885]], "sites_fractional": [["Si", 0.4235, 0.1669, 0.21], ["N", 0.4499, 0.1725, 0.7212], ["O", 0.1421, 0.5456, 0.3005], ["N", 0.8366, 0.3738, 0.0423], ["Si", 0.3407, 0.1059, 0.7889], ["Si", 0.3616, 0.5422, 0.9984], ["N", 0.3094, 0.5072, 0.1325], ["Si", 0.2958, 0.3698, 0.5681], ["Si", 0.768, 0.2239, 0.3339], ["Si", 0.909, 0.1825, 0.7143], ["Si", 0.0892, 0.099, 0.1312], ["N", 0.2043, 0.4757, 0.5291], ["N", 0.516, 0.3458, 0.8614], ["O", 0.2002, 0.7035, 0.4402], ["O", 0.1357, 0.0904, 0.4513], ["Si", 0.1972, 0.7236, 0.9689], ["Si", 0.2807, 0.8167, 0.4035], ["N", 0.9929, 0.2168, 0.5991], ["Si", 0.5359, 0.9438, 0.1168], ["Si", 0.0967, 0.7365, 0.7293], ["N", 0.401, 0.8918, 0.0911], ["Si", 0.9251, 0.2859, 0.4967], ["N", 0.0414, 0.3025, 0.4152], ["N", 0.3283, 0.1399, 0.3309], ["N", 0.8007, 0.082, 0.9562], ["O", 0.8078, 0.2763, 0.6926], ["N", 0.3993, 0.3545, 0.4734], ["Si", 0.4548, 0.4947, 0.4491], ["N", 0.5107, 0.5444, 0.9896], ["O", 0.9514, 0.7929, 0.0318], ["O", 0.1794, 0.8444, 0.7108], ["O", 0.7018, 0.1079, 0.316], ["N", 0.2731, 0.2309, 0.8603], ["Si", 0.8221, 0.6782, 0.3518], ["N", 0.515, 0.0591, 0.2031], ["O", 0.9978, 0.528, 0.5887], ["O", 0.9321, 0.6858, 0.4349], ["O", 0.1686, 0.6257, 0.6875], ["N", 0.7885, 0.2731, 0.4729], ["Si", 0.5263, 0.2443, 0.9734], ["Si", 0.2895, 0.9592, 0.0229], ["O", 0.222, 0.2498, 0.5692], ["N", 0.3536, 0.5419, 0.3605], ["Si", 0.7368, 0.0049, 0.6743], ["Si", 0.8384, 0.481, 0.9353], ["Si", 0.0163, 0.2608, 0.2838], ["O", 0.0112, 0.9976, 0.9291], ["Si", 0.6801, 0.0348, 0.9192], ["Si", 0.9653, 0.6622, 0.5611], ["Si", 0.0431, 0.9056, 0.0264], ["O", 0.6268, 0.8959, 0.2108], ["N", 0.4578, 0.5781, 0.5562], ["O", 0.3818, 0.794, 0.6397], ["O", 0.581, 0.7677, 0.5546], ["O", 0.6761, 0.9761, 0.7949], ["O", 0.5921, 0.1439, 0.9211], ["Si", 0.479, 0.3186, 0.725], ["N", 0.8844, 0.601, 0.998], ["N", 0.2817, 0.7044, 0.2127], ["Si", 0.6128, 0.0037, 0.2964], ["Si", 0.2472, 0.0269, 0.3959], ["O", 0.4827, 0.2681, 0.2811], ["N", 0.3533, 0.3839, 0.6984], ["N", 0.1303, 0.4034, 0.755], ["O", 0.4795, 0.144, 0.4861], ["Si", 0.8206, 0.7035, 0.0871], ["Si", 0.7171, 0.3748, 0.1229], ["O", 0.916, 0.4469, 0.8281], ["Si", 0.2224, 0.5679, 0.4108], ["Si", 0.4541, 0.7193, 0.5443], ["N", 0.9779, 0.749, 0.661], ["N", 0.2717, 0.926, 0.5007], ["O", 0.1043, 0.1661, 0.2464], ["O", 0.6016, 0.9475, 0.4214], ["Si", 0.02, 0.3558, 0.8402], ["N", 0.352, 0.0415, 0.9175], ["Si", 0.9318, 0.1131, 0.9449], ["N", 0.4849, 0.6698, 0.1669], ["Si", 0.5343, 0.1627, 0.6062], ["Si", 0.6818, 0.4737, 0.3085], ["N", 0.5828, 0.31, 0.6217], ["Si", 0.3754, 0.7516, 0.1086], ["Si", 0.2632, 0.373, 0.812], ["O", 0.6148, 0.338, 0.0366], ["O", 0.036, 0.9702, 0.1453], ["Si", 0.5861, 0.4475, 0.9252], ["N", 0.412, 0.2191, 0.0647], ["Si", 0.2869, 0.8932, 0.6384], ["Si", 0.7113, 0.2545, 0.6031], ["O", 0.8615, 0.0555, 0.6989], ["Si", 0.6696, 0.848, 0.4894], ["N", 0.0918, 0.7056, 0.8729], ["Si", 0.4161, 0.234, 0.401], ["O", 0.0105, 0.363, 0.1898], ["N", 0.7762, 0.547, 0.3649], ["N", 0.3331, 0.6886, 0.9794], ["O", 0.3009, 0.4634, 0.907], ["Si", 0.3792, 0.59, 0.2312], ["O", 0.662, 0.5051, 0.1571], ["O", 0.2424, 0.9186, 0.3072], ["Si", 0.5923, 0.6233, 0.0849], ["O", 0.8571, 0.7101, 0.2172], ["O", 0.053, 0.3787, 0.9708], ["O", 0.4075, 0.7706, 0.419], ["N", 0.1157, 0.6355, 0.0675], ["Si", 0.9705, 0.321, 0.0685], ["N", 0.2214, 0.0823, 0.0768], ["O", 0.5584, 0.474, 0.3595], ["N", 0.6921, 0.7124, 0.0503], ["Si", 0.1229, 0.5071, 0.6443], ["O", 0.7452, 0.9029, 0.5869], ["O", 0.7474, 0.783, 0.3993], ["Si", 0.0081, 0.665, 0.9837], ["O", 0.7102, 0.4904, 0.8935], ["O", 0.605, 0.9482, 0.0004], ["N", 0.972, 0.2153, 0.8341], ["N", 0.6666, 0.1143, 0.61], ["Si", 0.1109, 0.2076, 0.5114], ["O", 0.3027, 0.0155, 0.6991], ["Si", 0.1915, 0.5933, 0.1772], ["Si", 0.3048, 0.1637, 0.986], ["N", 0.9915, 0.178, 0.0597], ["O", 0.8946, 0.1983, 0.2936], ["N", 0.7178, 0.3367, 0.2593], ["N", 0.1819, 0.8633, 0.0062]]}, "run_times": ["r²SCAN and HSE06 on the channel's crystal in our DFT code (4 atoms): 11 s on 16 vCPUs (Intel Xeon).", "melt, quench and vibrations of the glass with PET-MAD, 6 runs (125 atoms): 1,807 to 3,124 s each on 4 vCPUs (AMD EPYC).", "r²SCAN relaxation of the glass in our DFT code, 5 runs (125 atoms): 89 to 434 s each on 16 vCPUs (AMD EPYC).", "levels of the glass in our DFT code, once with HSE06 and twice with dielectric-dependent PBE0, 5 runs (125 atoms): 281 to 481 s each on 16 vCPUs (AMD EPYC, Intel Xeon).", "r²SCAN relaxation of the glass in our DFT code, with no result: 279 s on 16 vCPUs (AMD EPYC).", "melt and quench of the insulator on the channel with PET-MAD, 10 runs (308 atoms): 1,263 to 2,426 s each on 16 vCPUs (AMD EPYC).", "r²SCAN relaxation of the stack in our DFT code, 10 runs (398 atoms): 391 to 1,779 s each on 16 vCPUs (AMD EPYC, Intel Xeon)."]}